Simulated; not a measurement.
{"subject": "Diffusion of O in place of N, with one N vacancy, along the (10-11) twin boundary of TaN (WC type)", "series": ["Vacancies, alone or with a guest, diffusing along the (10-11) twin boundary of TaN (WC type), in which the moving element changes", "Diffusion of O in place of N, with one N vacancy, along grain boundaries of TaN (WC type), in which the boundary changes"], "method": "Plane-wave PAW r²SCAN, at a cutoff of 540 eV, with no spin–orbit coupling, zero-point energy, tunnelling or entropy. The periodic cell has 256 sites and one defect, 9.7 Å from its images. Its size is fixed, as are the atoms at its second boundary, 15.5 Å away. The perfect crystal's cell has 128 sites, and meshes that are about as dense. The perfect crystal's lowest form was also relaxed in r²SCAN in a cell of 432 sites. That changes its lowest energy by -0.14 eV in r²SCAN, and the segregation energies count from there. PBEsol and RPBE take r²SCAN's change. The perfect crystal's barriers are still the smaller cell's. A learned potential proposed the defect's forms and the hops between them, some of several atoms at once, within about 4.5 Å of the boundary. An optimiser of ours then relaxed on r²SCAN's forces the forms that might be lowest, and the forms and saddles of the lowest routes, aiming at 0.03 eV/Å, on 4 k-points and with a Gaussian smearing of 0.25 eV. Those runs had no spin. It passed by those of the host's hops that the potential, corrected by the case's DFT results, put about 0.3 eV or more under their route's top. Hops in which atoms pass from site to site in a ring round the cell were left out. Each relaxed hop was traced from end to end, in steps that move no atom by more than about 1 Å, so a short one may have no points but its ends and its top. No frequencies were calculated. Each energy is a single point on 21 k-points, with a search for lower electronic states, extrapolated from a smearing of 0.15 eV. There the program solves a few k-points and interpolates to the rest, and the search's trials take a coarser mesh. The other methods are such single points on r²SCAN's deciding structures, on 21 k-points, scaled to their own volume of TaN: PBEsol (510 eV, lengths × 0.9954) and RPBE (510 eV, lengths × 1.0098). Lengths, charges and moments are r²SCAN's. A route is a chain of hops that carries O on without end, at least partly along the named direction, and its migration barrier is its highest point over that defect's lowest form. A guest and its vacancy or extra atom travel together, within about half the cell's width, so routes on which they part are left out. Of the host's atoms only N was sent from site to site, so forms and routes with antisites weren't sought, though any that turned up count. They could raise or lower the barrier. Each migration barrier counts from the lowest state in its own cell, so where the boundary binds the mover it can have a higher one than the crystal and still carry more.", "known_errors": "In random cases without a gap, a second search, twice as hard and on another potential, changed the easiest direction's value by 0.03 eV on average (2% of the mean value), and by over 0.1 eV in 4 of 32, and the other direction's by 0.02 eV on average (1% of the mean value), and by over 0.1 eV in 3 of 32. In tests, mostly of metals' grain boundaries, a new search in a cell of about twice the area changed the easiest direction's value by 0.15 eV on average (8% of the mean value), and by over 0.1 eV in 7 of 12, and the other direction's by 0.13 eV on average (6% of the mean value), and by over 0.1 eV in 3 of 11. One ordered boundary or interface at 0 K isn't a real one, which is more disordered and has many routes. ", "lab_check": "Too few measurements could be compared to pass or fail our migration barriers in conducting compounds. The mean error of r²SCAN was 1.56 eV for 3 loosely measured activation energies of guests in films of TiN (205% of their size, with all of ours too high). Such measurements disagree widely, and a film may have open gaps between its grains.", "clean_boundary": {"method": "r²SCAN", "crystal": "WC type", "disorientation_deg": 82.79, "energy_J_m2": 1.628, "excess_volume_A": 0.28, "work_of_separation_J_m2": 4.86, "roomiest_hole_radius_A": 2.07, "roomiest_hole_radius_in_the_bulk_A": 1.84, "repeat_in_coincidence_cells": 1, "found_by": "A search of 859 trials on interatomic potentials, ranked by the learned PET-MAD, varied the grains' slide, the boundary's number of atoms and its repeat, at the crystal's composition. r²SCAN relaxed the lowest candidates, and this is the lowest of those that ended soundly, or the simplest that ties with it."}, "in_the_perfect_crystal": [{"defect": "O in place of N, with one N vacancy", "searched": {"PET-MAD": {"starts": 41, "forms": 11, "paths": 71}, "r²SCAN": {"forms": 9, "paths": 2, "further_tops_looked_at": 2}}, "forms": [{"form": "A", "O": {"neighbours_A": {"Ta": [2.23, 2.23, 2.23, 2.27, 2.27, 2.27]}, "next_atom_beyond_those_A": 2.86, "Voronoi_volume_A3": 11.0, "from_the_nearest_N_site_A": 0.03, "Bader_charge_e": -1.34, "moment_muB": 0.0}, "emptiest_N_site_before_it_was_emptied": {"neighbours_A": {"Ta": [2.23, 2.23, 2.23, 2.23, 2.23, 2.23]}, "next_atom_beyond_those_A": 2.88, "Voronoi_volume_A3": 10.8}, "nearest_atom_to_that_site_now_A": 2.23, "O_to_that_A": 2.91, "over_the_lowest_form_eV": {"r²SCAN": 0.0}}, {"form": "B", "O": {"neighbours_A": {"Ta": [2.24, 2.24, 2.25, 2.25, 2.26, 2.27]}, "next_atom_beyond_those_A": 2.87, "Voronoi_volume_A3": 11.0, "from_the_nearest_N_site_A": 0.01, "Bader_charge_e": -1.33, "moment_muB": 0.01}, "emptiest_N_site_before_it_was_emptied": {"neighbours_A": {"Ta": [2.23, 2.23, 2.23, 2.23, 2.23, 2.23]}, "next_atom_beyond_those_A": 2.88, "Voronoi_volume_A3": 10.8}, "nearest_atom_to_that_site_now_A": 2.21, "O_to_that_A": 4.13, "over_the_lowest_form_eV": {"r²SCAN": 0.02}}, {"form": "C", "O": {"neighbours_A": {"Ta": [2.24, 2.24, 2.25, 2.25, 2.26, 2.26]}, "next_atom_beyond_those_A": 2.89, "Voronoi_volume_A3": 11.2, "from_the_nearest_N_site_A": 0.01, "Bader_charge_e": -1.34, "moment_muB": 0.01}, "emptiest_N_site_before_it_was_emptied": {"neighbours_A": {"Ta": [2.23, 2.23, 2.23, 2.23, 2.23, 2.23]}, "next_atom_beyond_those_A": 2.88, "Voronoi_volume_A3": 10.8}, "nearest_atom_to_that_site_now_A": 2.23, "O_to_that_A": 2.95, "over_the_lowest_form_eV": {"r²SCAN": 0.07}}], "main_hops": [{"hop": 1, "between_forms": ["C", "C"], "atoms_that_move_A": [["O", 2.96]], "O_at_the_top": {"neighbours_A": {"Ta": [2.01, 2.01, 2.38, 2.39, 2.39, 2.39], "N": [2.24]}, "next_atom_beyond_those_A": 3.0, "Voronoi_volume_A3": 11.5, "Bader_charge_e": -1.39}, "top_over_its_two_ends_eV": {"r²SCAN": [3.2, 3.2]}, "top_over_the_lowest_form_eV": {"r²SCAN": 3.27}}, {"hop": 2, "between_forms": ["C", "C"], "atoms_that_move_A": [["N", 2.91]], "N_at_the_top": {"neighbours_A": {"Ta": [2.01, 2.01, 2.34, 2.34, 2.34, 2.34], "N": [2.24]}, "next_atom_beyond_those_A": 3.09, "Voronoi_volume_A3": 11.2, "Bader_charge_e": -1.72}, "top_over_its_two_ends_eV": {"r²SCAN": [4.0, 4.0]}, "top_over_the_lowest_form_eV": {"r²SCAN": 4.07}}], "lowest_route_in_any_direction": {"hops_in_a_repeat": 4, "repeat_A": 2.94, "highest_hop": 2, "migration_barrier_eV": {"r²SCAN": 4.07, "PBEsol": 3.66, "RPBE": 3.52}}}], "at_the_boundary": [{"defect": "O in place of N, with one N vacancy", "searched": {"PET-MAD": {"starts": 88, "forms": 107, "paths": 784}, "r²SCAN": {"forms": 17, "paths": 11, "further_tops_looked_at": 10}}, "forms": [{"form": "A", "O": {"height_A": 0.87, "neighbours_A": {"Ta": [2.09, 2.11, 2.11, 2.16, 2.39]}, "next_atom_beyond_those_A": 2.68, "Voronoi_volume_A3": 11.7, "from_the_nearest_N_site_A": 0.05, "Bader_charge_e": -1.35}, "emptiest_N_site_before_it_was_emptied": {"height_A": 0.88, "neighbours_A": {"Ta": [2.06, 2.08, 2.13, 2.13, 2.31]}, "next_atom_beyond_those_A": 2.71, "Voronoi_volume_A3": 11.1}, "nearest_atom_to_that_site_now_A": 2.03, "O_to_that_A": 2.97, "over_the_lowest_form_eV": {"r²SCAN": 0.0}}, {"form": "B", "O": {"height_A": 0.87, "neighbours_A": {"Ta": [2.1, 2.12, 2.14, 2.16, 2.33]}, "next_atom_beyond_those_A": 2.7, "Voronoi_volume_A3": 11.4, "from_the_nearest_N_site_A": 0.02, "Bader_charge_e": -1.35}, "emptiest_N_site_before_it_was_emptied": {"height_A": 0.88, "neighbours_A": {"Ta": [2.06, 2.08, 2.13, 2.13, 2.31]}, "next_atom_beyond_those_A": 2.71, "Voronoi_volume_A3": 11.1}, "nearest_atom_to_that_site_now_A": 2.02, "O_to_that_A": 4.12, "over_the_lowest_form_eV": {"r²SCAN": 0.01}}, {"form": "C", "O": {"height_A": 0.87, "neighbours_A": {"Ta": [2.1, 2.11, 2.14, 2.14, 2.39]}, "next_atom_beyond_those_A": 2.69, "Voronoi_volume_A3": 11.4, "from_the_nearest_N_site_A": 0.03, "Bader_charge_e": -1.34}, "emptiest_N_site_before_it_was_emptied": {"height_A": 0.88, "neighbours_A": {"Ta": [2.06, 2.08, 2.13, 2.13, 2.31]}, "next_atom_beyond_those_A": 2.71, "Voronoi_volume_A3": 11.1}, "nearest_atom_to_that_site_now_A": 2.04, "O_to_that_A": 4.14, "over_the_lowest_form_eV": {"r²SCAN": 0.05}}, {"form": "D", "O": {"height_A": 0.88, "neighbours_A": {"Ta": [2.09, 2.12, 2.14, 2.14, 2.35]}, "next_atom_beyond_those_A": 2.7, "Voronoi_volume_A3": 11.4, "from_the_nearest_N_site_A": 0.03, "Bader_charge_e": -1.35}, "emptiest_N_site_before_it_was_emptied": {"height_A": 1.44, "neighbours_A": {"Ta": [2.16, 2.2, 2.2, 2.27, 2.27, 2.48]}, "next_atom_beyond_those_A": 2.85, "Voronoi_volume_A3": 11.6}, "nearest_atom_to_that_site_now_A": 2.13, "O_to_that_A": 2.97, "over_the_lowest_form_eV": {"r²SCAN": 0.28}}, {"form": "E", "O": {"height_A": 1.48, "neighbours_A": {"Ta": [2.19, 2.19, 2.2, 2.33, 2.34, 2.56]}, "next_atom_beyond_those_A": 2.81, "Voronoi_volume_A3": 11.9, "from_the_nearest_N_site_A": 0.04, "Bader_charge_e": -1.34}, "emptiest_N_site_before_it_was_emptied": {"height_A": 0.88, "neighbours_A": {"Ta": [2.06, 2.08, 2.13, 2.13, 2.31]}, "next_atom_beyond_those_A": 2.71, "Voronoi_volume_A3": 11.1}, "nearest_atom_to_that_site_now_A": 2.04, "O_to_that_A": 4.6, "over_the_lowest_form_eV": {"r²SCAN": 0.31}}, {"form": "F", "O": {"height_A": 0.11, "neighbours_A": {"Ta": [2.02, 2.02, 2.08, 2.13], "N": [2.31, 2.54, 2.6, 2.6]}, "next_atom_beyond_those_A": 2.89, "Voronoi_volume_A3": 10.4, "from_the_nearest_N_site_A": 2.02, "Bader_charge_e": -1.33}, "emptiest_N_site_before_it_was_emptied": {"height_A": 0.88, "neighbours_A": {"Ta": [2.06, 2.08, 2.13, 2.13, 2.31]}, "next_atom_beyond_those_A": 2.71, "Voronoi_volume_A3": 11.1}, "nearest_atom_to_that_site_now_A": 2.05, "O_to_that_A": 2.69, "over_the_lowest_form_eV": {"r²SCAN": 1.44}}, {"form": "G", "O": {"height_A": 0.03, "neighbours_A": {"Ta": [2.03, 2.06, 2.08, 2.08]}, "next_atom_beyond_those_A": 2.35, "Voronoi_volume_A3": 10.9, "from_the_nearest_N_site_A": 2.16, "Bader_charge_e": -1.35}, "emptiest_N_site_before_it_was_emptied": {"height_A": 1.44, "neighbours_A": {"Ta": [2.16, 2.2, 2.2, 2.27, 2.27, 2.48]}, "next_atom_beyond_those_A": 2.85, "Voronoi_volume_A3": 11.6}, "nearest_atom_to_that_site_now_A": 2.18, "O_to_that_A": 2.46, "over_the_lowest_form_eV": {"r²SCAN": 1.69}}, {"form": "H", "O": {"height_A": 0.92, "neighbours_A": {"Ta": [2.1, 2.1, 2.12, 2.12, 2.34]}, "next_atom_beyond_those_A": 2.71, "Voronoi_volume_A3": 11.6, "from_the_nearest_N_site_A": 0.12, "Bader_charge_e": -1.36}, "emptiest_N_site_before_it_was_emptied": {"height_A": 0.88, "neighbours_A": {"Ta": [2.06, 2.08, 2.13, 2.13, 2.31]}, "next_atom_beyond_those_A": 2.71, "Voronoi_volume_A3": 11.1}, "nearest_atom_to_that_site_now_A": 2.03, "O_to_that_A": 3.05, "host_atoms_well_off_their_sites": 1, "over_the_lowest_form_eV": {"r²SCAN": 2.44}}], "main_hops": [{"hop": 1, "between_forms": ["G", "E"], "atoms_that_move_A": [["O", 2.48]], "O_at_the_top": {"height_A": 0.6, "neighbours_A": {"Ta": [2.0, 2.01]}, "next_atom_beyond_those_A": 2.34, "Voronoi_volume_A3": 11.9, "Bader_charge_e": -1.33}, "top_over_its_two_ends_eV": {"r²SCAN": [1.28, 2.66]}, "top_over_the_lowest_form_eV": {"r²SCAN": 2.97}}, {"hop": 2, "between_forms": ["B", "F"], "atoms_that_move_A": [["O", 2.68]], "O_at_the_top": {"height_A": 0.21, "neighbours_A": {"Ta": [1.88, 1.89, 2.07]}, "next_atom_beyond_those_A": 2.34, "Voronoi_volume_A3": 11.5, "Bader_charge_e": -1.29}, "top_over_its_two_ends_eV": {"r²SCAN": [3.44, 2.01]}, "top_over_the_lowest_form_eV": {"r²SCAN": 3.45}}, {"hop": 3, "between_forms": ["one that isn't listed", "B"], "atoms_that_move_A": [["N", 2.93]], "N_at_the_top": {"height_A": 0.13, "neighbours_A": {"Ta": [1.88, 1.98, 2.02]}, "next_atom_beyond_those_A": 2.47, "Voronoi_volume_A3": 12.9, "Bader_charge_e": -1.57}, "top_over_the_lowest_form_eV": {"r²SCAN": 3.84}}, {"hop": 4, "between_forms": ["H", "D"], "atoms_that_move_A": [["N", 2.13]], "N_at_the_top": {"height_A": 0.1, "neighbours_A": {"Ta": [1.88, 2.01, 2.01]}, "next_atom_beyond_those_A": 2.49, "Voronoi_volume_A3": 13.0, "Bader_charge_e": -1.57}, "top_over_its_two_ends_eV": {"r²SCAN": [1.43, 3.6]}, "top_over_the_lowest_form_eV": {"r²SCAN": 3.88}}], "lowest_route_along_[1-210]": {"hops_in_a_repeat": 8, "repeat_A": {"[1-210]": 2.94, "[10-1-2]": 0.0}, "highest_hop": 1, "migration_barrier_eV": {"r²SCAN": 2.97, "PBEsol": 2.68, "RPBE": 2.5}}, "lowest_route_along_[10-1-2]": {"hops_in_a_repeat": 13, "repeat_A": {"[1-210]": 1.47, "[10-1-2]": 3.85}, "highest_hop": 4, "migration_barrier_eV": {"r²SCAN": 3.88, "PBEsol": 3.9, "RPBE": 3.46}}}], "result": {"in the perfect crystal": {"migration_barrier_eV": {"r²SCAN": 4.07, "PBEsol": 3.66, "RPBE": 3.52}}, "along [1-210]": {"migration_barrier_eV": {"r²SCAN": 2.97, "PBEsol": 2.68, "RPBE": 2.5}}, "along [10-1-2]": {"migration_barrier_eV": {"r²SCAN": 3.88, "PBEsol": 3.9, "RPBE": 3.46}}, "segregation_energy_eV_negative_if_bound": {"r²SCAN": -2.06, "PBEsol": -2.03, "RPBE": -1.87}, "easiest_top_over_the_lowest_state_in_the_perfect_crystal_eV": {"r²SCAN": 0.91, "PBEsol": 0.65, "RPBE": 0.63}, "easiest_direction_less_the_perfect_crystal_eV": {"r²SCAN": -1.1, "PBEsol": -0.98, "RPBE": -1.02}, "agreement": "The methods agree on the sign. In r²SCAN, PBEsol and RPBE the migration barrier is lower along the boundary. They span 0.12 eV, or 11% of the largest.", "with_the_segregation_energy_counted": {"about": "That difference plus the segregation energy is the change in the activation energy of the flux that this defect carries, while it's dilute and in equilibrium with the perfect crystal. A strongly bound one soon fills its sites, and then gains less. Another defect may carry more.", "easiest_direction_less_the_perfect_crystal_eV": {"r²SCAN": -3.17, "PBEsol": -3.01, "RPBE": -2.89}, "agreement": "The methods agree on the sign. In r²SCAN, PBEsol and RPBE that flux has a lower activation energy along the boundary. They span 0.28 eV, or 9% of the largest."}, "log10_rates": {"about": "The common logarithm of (kT/h) exp(−E/kT), per second, with that migration barrier as E. The prefactor is assumed, and entropies and correlation are left out, so it may be off by a few powers of ten. It's for a defect that is already there.", "at_100_C": {"easiest direction": {"r²SCAN": -27.2, "PBEsol": -23.3, "RPBE": -20.9, "spread": 6.3}, "perfect crystal": {"r²SCAN": -42.1, "PBEsol": -36.5, "RPBE": -34.7, "spread": 7.4}}, "at_400_C": {"easiest direction": {"r²SCAN": -9.1, "PBEsol": -6.9, "RPBE": -5.6, "spread": 3.5}, "perfect crystal": {"r²SCAN": -17.3, "PBEsol": -14.3, "RPBE": -13.2, "spread": 4.1}}}}, "structures": {"of": "O in place of N, with one N vacancy, at the boundary, relaxed in r²SCAN", "cell_A": [[5.873, 7.6913, 0.0], [-5.873, 7.6913, 0.0], [0.0, 0.0, 31.0727]], "boundary_at_z_A": 15.54, "symbols": "Ta Ta Ta Ta Ta Ta Ta Ta Ta Ta Ta Ta Ta Ta Ta Ta N N N N N N N N N N N N N N N N Ta Ta Ta Ta Ta Ta Ta Ta Ta Ta Ta Ta Ta Ta Ta Ta Ta Ta Ta Ta Ta Ta Ta Ta Ta Ta Ta Ta Ta Ta Ta Ta Ta Ta Ta Ta Ta Ta Ta Ta Ta Ta Ta Ta Ta Ta Ta Ta Ta Ta Ta Ta Ta Ta Ta Ta Ta Ta Ta Ta Ta Ta Ta Ta Ta Ta Ta Ta Ta Ta Ta Ta Ta Ta Ta Ta Ta Ta Ta Ta Ta Ta Ta Ta Ta Ta Ta Ta Ta Ta Ta Ta Ta Ta Ta Ta Ta Ta Ta Ta Ta Ta Ta Ta Ta Ta Ta Ta Ta Ta Ta Ta N N N N N N N N N N N N N N N N N N N N N N N N N N N N N N N N N N N N N N N N N N N N N N N N N N N N N N N N N N N N N N N N N N N N N N N N N N N N N N N N N N N N N N N N N N N N N N N N N N N N N N N N N N N N N N O", "lowest_form_A": [[2.2, 0.92, 1.12], [-0.73, 2.7, 30.06], [0.73, 4.76, 1.12], [-2.2, 6.55, 30.06], [-0.73, 8.61, 1.12], [-3.67, 10.39, 30.06], [3.67, 4.76, 1.12], [0.73, 6.55, 30.06], [2.2, 8.61, 1.12], [-0.73, 10.39, 30.06], [0.73, 12.45, 1.12], [-2.2, 14.24, 30.06], [5.14, 8.61, 1.12], [2.2, 10.39, 30.06], [3.67, 12.45, 1.12], [0.73, 14.24, 30.06], [-0.73, 3.06, 1.44], [2.2, 0.39, 30.19], [-2.2, 6.9, 1.44], [0.73, 4.24, 30.19], [-3.67, 10.75, 1.44], [-0.73, 8.08, 30.19], [0.73, 6.9, 1.44], [3.67, 4.24, 30.19], [-0.73, 10.75, 1.44], [2.2, 8.08, 30.19], [-2.2, 14.59, 1.44], [0.73, 11.93, 30.19], [2.2, 10.75, 1.44], [5.14, 8.08, 30.19], [0.73, 14.59, 1.44], [3.67, 11.93, 30.19], [0.73, 2.59, 3.02], [0.74, 0.43, 4.94], [-0.73, 2.12, 6.85], [0.74, 3.8, 8.76], [0.74, 1.64, 10.67], [-0.72, 3.34, 12.57], [2.19, 1.14, 14.52], [-0.72, 2.91, 16.67], [0.74, 1.25, 18.55], [0.74, 3.42, 20.47], [2.2, 1.73, 22.38], [0.73, 0.04, 24.29], [0.73, 2.21, 26.2], [2.2, 0.51, 28.11], [-0.73, 6.44, 3.02], [-0.73, 4.28, 4.94], [-2.2, 5.96, 6.85], [-0.73, 7.65, 8.76], [-0.73, 5.48, 10.67], [-2.2, 7.18, 12.57], [0.77, 5.01, 14.59], [-2.21, 6.78, 16.65], [-0.73, 5.1, 18.54], [-0.74, 7.26, 20.47], [0.73, 5.57, 22.38], [-0.73, 3.89, 24.29], [-0.73, 6.05, 26.2], [0.73, 4.36, 28.11], [-2.2, 10.28, 3.02], [-2.2, 8.12, 4.94], [-3.67, 9.81, 6.85], [-2.2, 11.49, 8.76], [-2.2, 9.33, 10.67], [-3.67, 11.0, 12.61], [-0.74, 8.83, 14.52], [-3.68, 10.66, 16.63], [-2.21, 8.95, 18.54], [-2.2, 11.11, 20.47], [-0.74, 9.42, 22.38], [-2.2, 7.74, 24.29], [-2.2, 9.9, 26.2], [-0.73, 8.2, 28.11], [2.2, 6.44, 3.02], [2.2, 4.28, 4.94], [0.74, 5.96, 6.85], [2.2, 7.64, 8.77], [2.2, 5.48, 10.69], [0.74, 7.17, 12.59], [3.66, 4.97, 14.59], [0.74, 6.79, 16.66], [2.2, 5.1, 18.55], [2.2, 7.26, 20.48], [3.67, 5.57, 22.38], [2.2, 3.89, 24.29], [2.2, 6.05, 26.2], [3.67, 4.36, 28.11], [0.73, 10.28, 3.02], [0.74, 8.12, 4.94], [-0.73, 9.81, 6.85], [0.74, 11.49, 8.76], [0.74, 9.33, 10.68], [-0.75, 11.02, 12.59], [2.21, 8.84, 14.52], [-0.75, 10.64, 16.64], [0.73, 8.95, 18.55], [0.73, 11.11, 20.47], [2.2, 9.42, 22.38], [0.73, 7.74, 24.29], [0.73, 9.9, 26.2], [2.2, 8.2, 28.11], [-0.73, 14.13, 3.02], [-0.73, 11.97, 4.94], [-2.2, 13.65, 6.85], [-0.73, 15.34, 8.76], [-0.73, 13.17, 10.67], [-2.2, 14.85, 12.59], [0.73, 12.68, 14.52], [-2.21, 14.47, 16.66], [-0.74, 12.79, 18.55], [-0.73, 14.95, 20.48], [0.73, 13.27, 22.38], [-0.74, 11.58, 24.29], [-0.73, 13.74, 26.2], [0.73, 12.05, 28.11], [3.67, 10.28, 3.02], [3.67, 8.12, 4.94], [2.2, 9.81, 6.85], [3.67, 11.49, 8.76], [3.67, 9.33, 10.68], [2.21, 11.02, 12.58], [5.15, 8.8, 14.52], [2.2, 10.63, 16.65], [3.67, 8.94, 18.56], [3.67, 11.11, 20.47], [5.14, 9.42, 22.38], [3.67, 7.74, 24.29], [3.67, 9.9, 26.2], [5.14, 8.2, 28.11], [2.2, 14.13, 3.02], [2.2, 11.97, 4.94], [0.74, 13.65, 6.85], [2.2, 15.34, 8.76], [2.2, 13.17, 10.66], [0.73, 14.86, 12.57], [3.66, 12.71, 14.51], [0.74, 14.46, 16.66], [2.2, 12.79, 18.55], [2.2, 14.95, 20.47], [3.67, 13.27, 22.38], [2.2, 11.58, 24.29], [2.2, 13.74, 26.2], [3.67, 12.05, 28.11], [2.2, 0.95, 3.37], [0.74, 2.64, 5.26], [0.74, 0.47, 7.17], [-0.73, 2.16, 9.08], [2.2, -0.0, 10.99], [0.73, 1.69, 12.93], [2.2, 0.77, 16.96], [-0.73, 2.9, 18.88], [0.74, 1.21, 20.79], [0.73, 3.37, 22.7], [2.2, 1.69, 24.61], [-0.73, 3.84, 26.52], [0.73, 2.16, 28.45], [0.74, 4.8, 3.37], [-0.73, 6.48, 5.26], [-0.73, 4.32, 7.17], [-2.2, 6.0, 9.08], [0.73, 3.84, 11.0], [-0.73, 5.52, 12.91], [-2.2, 7.29, 14.65], [0.74, 4.64, 16.92], [-2.2, 6.74, 18.9], [-0.73, 5.05, 20.79], [-0.74, 7.22, 22.7], [0.73, 5.53, 24.61], [-2.2, 7.69, 26.52], [-0.73, 6.01, 28.45], [-0.73, 8.64, 3.37], [-2.2, 10.33, 5.26], [-2.2, 8.17, 7.17], [-3.67, 9.85, 9.08], [-0.73, 7.69, 10.99], [-2.21, 9.37, 12.92], [-0.74, 8.49, 16.97], [-3.67, 10.59, 18.87], [-2.2, 8.9, 20.78], [-2.2, 11.06, 22.7], [-0.74, 9.38, 24.61], [-3.67, 11.54, 26.52], [-2.2, 9.85, 28.45], [3.67, 4.8, 3.37], [2.2, 6.48, 5.26], [2.2, 4.32, 7.17], [0.74, 6.0, 9.09], [3.67, 3.84, 11.0], [2.2, 5.52, 12.96], [0.74, 7.3, 14.66], [3.66, 4.64, 16.93], [0.73, 6.74, 18.9], [2.2, 5.05, 20.79], [2.2, 7.22, 22.7], [3.67, 5.53, 24.61], [0.73, 7.69, 26.52], [2.2, 6.01, 28.45], [2.2, 8.64, 3.37], [0.74, 10.33, 5.26], [0.74, 8.17, 7.18], [-0.73, 9.85, 9.09], [2.21, 7.69, 11.0], [0.74, 9.37, 12.92], [-0.71, 11.15, 14.66], [2.2, 8.49, 16.98], [-0.74, 10.6, 18.9], [0.73, 8.9, 20.79], [0.73, 11.06, 22.7], [2.2, 9.38, 24.61], [-0.74, 11.54, 26.52], [0.73, 9.85, 28.45], [0.73, 12.49, 3.37], [-0.73, 14.18, 5.26], [-0.73, 12.01, 7.17], [-2.2, 13.69, 9.09], [0.74, 11.53, 10.99], [-0.73, 13.21, 12.9], [-2.19, 14.98, 14.66], [0.74, 12.33, 16.98], [-2.2, 14.43, 18.91], [-0.74, 12.74, 20.79], [-0.73, 14.91, 22.7], [0.73, 13.22, 24.61], [-2.2, 15.38, 26.52], [-0.73, 13.7, 28.45], [5.14, 8.64, 3.37], [3.67, 10.33, 5.26], [3.67, 8.16, 7.18], [2.2, 9.85, 9.08], [5.14, 7.69, 10.99], [3.69, 9.38, 12.92], [2.22, 11.15, 14.66], [5.14, 8.47, 16.99], [2.2, 10.59, 18.9], [3.67, 8.9, 20.79], [3.67, 11.06, 22.7], [5.14, 9.38, 24.61], [2.2, 11.54, 26.52], [3.67, 9.85, 28.45], [3.67, 12.49, 3.37], [2.2, 14.18, 5.26], [2.2, 12.01, 7.17], [0.74, 13.7, 9.08], [3.68, 11.53, 10.99], [2.2, 13.22, 12.91], [0.72, 14.96, 14.66], [3.68, 12.33, 16.96], [0.74, 14.43, 18.9], [2.2, 12.74, 20.79], [2.2, 14.91, 22.7], [3.67, 13.22, 24.61], [0.73, 15.38, 26.52], [2.2, 13.7, 28.45], [-0.76, 3.5, 14.67]], "top_of_the_easiest_route_A": [[2.2, 0.92, 1.12], [-0.73, 2.7, 30.06], [0.73, 4.76, 1.12], [-2.2, 6.55, 30.06], [-0.73, 8.61, 1.12], [-3.67, 10.39, 30.06], [3.67, 4.76, 1.12], [0.73, 6.55, 30.06], [2.2, 8.61, 1.12], [-0.73, 10.39, 30.06], [0.73, 12.45, 1.12], [-2.2, 14.24, 30.06], [5.14, 8.61, 1.12], [2.2, 10.39, 30.06], [3.67, 12.45, 1.12], [0.73, 14.24, 30.06], [-0.73, 3.06, 1.44], [2.2, 0.39, 30.19], [-2.2, 6.9, 1.44], [0.73, 4.24, 30.19], [-3.67, 10.75, 1.44], [-0.73, 8.08, 30.19], [0.73, 6.9, 1.44], [3.67, 4.24, 30.19], [-0.73, 10.75, 1.44], [2.2, 8.08, 30.19], [-2.2, 14.59, 1.44], [0.73, 11.93, 30.19], [2.2, 10.75, 1.44], [5.14, 8.08, 30.19], [0.73, 14.59, 1.44], [3.67, 11.93, 30.19], [0.74, 2.59, 3.02], [0.74, 0.42, 4.94], [-0.73, 2.1, 6.85], [0.75, 3.78, 8.76], [0.75, 1.61, 10.67], [-0.71, 3.31, 12.58], [2.23, 1.06, 14.52], [-0.76, 2.96, 16.65], [0.71, 1.29, 18.56], [0.72, 3.44, 20.48], [2.19, 1.75, 22.38], [0.73, 0.06, 24.3], [0.73, 2.22, 26.2], [2.2, 0.52, 28.12], [-0.73, 6.43, 3.02], [-0.73, 4.27, 4.94], [-2.2, 5.95, 6.85], [-0.72, 7.62, 8.75], [-0.72, 5.45, 10.65], [-2.19, 7.12, 12.54], [0.75, 4.98, 14.58], [-2.22, 6.81, 16.61], [-0.75, 5.13, 18.54], [-0.74, 7.29, 20.47], [0.72, 5.59, 22.39], [-0.74, 3.9, 24.3], [-0.74, 6.06, 26.2], [0.73, 4.36, 28.12], [-2.2, 10.28, 3.02], [-2.2, 8.12, 4.94], [-3.66, 9.8, 6.85], [-2.19, 11.47, 8.76], [-2.19, 9.3, 10.66], [-3.66, 10.97, 12.61], [-0.69, 8.78, 14.39], [-3.72, 10.69, 16.63], [-2.22, 8.98, 18.54], [-2.21, 11.13, 20.47], [-0.74, 9.44, 22.38], [-2.21, 7.75, 24.29], [-2.21, 9.91, 26.2], [-0.74, 8.21, 28.12], [2.2, 6.43, 3.02], [2.21, 4.27, 4.94], [0.74, 5.95, 6.85], [2.21, 7.62, 8.76], [2.22, 5.45, 10.68], [0.76, 7.12, 12.56], [3.66, 4.96, 14.57], [0.74, 6.8, 16.67], [2.19, 5.13, 18.57], [2.19, 7.28, 20.49], [3.66, 5.59, 22.39], [2.19, 3.9, 24.29], [2.2, 6.06, 26.2], [3.67, 4.36, 28.12], [0.74, 10.28, 3.02], [0.74, 8.12, 4.94], [-0.73, 9.79, 6.85], [0.74, 11.47, 8.75], [0.75, 9.3, 10.66], [-0.74, 11.0, 12.57], [2.21, 8.81, 14.51], [-0.77, 10.78, 16.66], [0.73, 8.96, 18.58], [0.72, 11.13, 20.48], [2.19, 9.44, 22.39], [0.73, 7.75, 24.29], [0.73, 9.91, 26.2], [2.2, 8.21, 28.12], [-0.73, 14.12, 3.02], [-0.73, 11.96, 4.94], [-2.2, 13.64, 6.85], [-0.72, 15.32, 8.76], [-0.72, 13.15, 10.66], [-2.19, 14.84, 12.58], [0.73, 12.67, 14.51], [-2.22, 14.51, 16.67], [-0.74, 12.83, 18.58], [-0.75, 14.98, 20.49], [0.73, 13.28, 22.39], [-0.74, 11.59, 24.3], [-0.74, 13.75, 26.2], [0.73, 12.06, 28.12], [3.67, 10.28, 3.02], [3.68, 8.12, 4.94], [2.21, 9.79, 6.85], [3.68, 11.47, 8.75], [3.68, 9.31, 10.67], [2.21, 11.0, 12.57], [5.16, 8.82, 14.52], [2.17, 10.62, 16.66], [3.66, 8.98, 18.56], [3.66, 11.13, 20.48], [5.13, 9.44, 22.39], [3.66, 7.75, 24.3], [3.67, 9.91, 26.2], [5.14, 8.21, 28.12], [2.2, 14.12, 3.02], [2.21, 11.96, 4.94], [0.74, 13.64, 6.85], [2.21, 15.32, 8.75], [2.21, 13.15, 10.65], [0.74, 14.84, 12.57], [3.68, 12.66, 14.51], [0.71, 14.49, 16.67], [2.2, 12.82, 18.55], [2.2, 14.97, 20.48], [3.66, 13.28, 22.38], [2.2, 11.6, 24.3], [2.2, 13.75, 26.2], [3.67, 12.06, 28.12], [2.2, 0.94, 3.37], [0.74, 2.63, 5.26], [0.74, 0.46, 7.17], [-0.72, 2.14, 9.08], [2.21, -0.03, 10.98], [0.76, 1.65, 12.94], [-0.75, 3.45, 14.65], [-0.75, 2.93, 18.9], [0.72, 1.24, 20.79], [0.72, 3.39, 22.7], [2.2, 1.7, 24.61], [-0.74, 3.85, 26.52], [0.73, 2.16, 28.45], [0.74, 4.79, 3.37], [-0.73, 6.47, 5.26], [-0.73, 4.3, 7.17], [-2.19, 5.98, 9.07], [0.75, 3.81, 10.99], [-0.72, 5.48, 12.88], [-2.19, 7.19, 14.6], [0.73, 4.65, 16.94], [-2.21, 6.77, 18.9], [-0.75, 5.08, 20.79], [-0.74, 7.24, 22.7], [0.73, 5.54, 24.61], [-2.21, 7.7, 26.52], [-0.74, 6.01, 28.45], [-0.73, 8.64, 3.37], [-2.2, 10.32, 5.26], [-2.19, 8.15, 7.17], [-3.66, 9.83, 9.08], [-0.72, 7.66, 10.97], [-2.19, 9.33, 12.9], [-3.76, 8.47, 17.02], [-3.69, 10.62, 18.88], [-2.22, 8.92, 20.78], [-2.21, 11.08, 22.7], [-0.74, 9.39, 24.61], [-3.68, 11.54, 26.52], [-2.2, 9.86, 28.45], [3.67, 4.79, 3.37], [2.21, 6.47, 5.26], [2.21, 4.3, 7.17], [0.75, 5.98, 9.07], [3.68, 3.82, 10.99], [2.22, 5.48, 12.94], [0.74, 7.26, 14.65], [3.65, 4.7, 16.94], [0.73, 6.76, 18.91], [2.19, 5.08, 20.8], [2.19, 7.23, 22.71], [3.66, 5.54, 24.61], [0.73, 7.7, 26.52], [2.2, 6.01, 28.45], [2.2, 8.64, 3.37], [0.74, 10.32, 5.26], [0.74, 8.15, 7.17], [-0.72, 9.83, 9.07], [2.22, 7.66, 10.98], [0.76, 9.35, 12.88], [-0.72, 11.12, 14.65], [2.18, 8.49, 17.0], [-0.75, 10.64, 18.9], [0.72, 8.92, 20.8], [0.72, 11.08, 22.7], [2.2, 9.39, 24.61], [-0.74, 11.54, 26.52], [0.73, 9.86, 28.45], [0.74, 12.48, 3.37], [-0.73, 14.16, 5.26], [-0.73, 12.0, 7.17], [-2.19, 13.67, 9.08], [0.74, 11.51, 10.98], [-0.72, 13.2, 12.9], [-2.19, 14.97, 14.66], [0.73, 12.36, 16.99], [-2.22, 14.46, 18.92], [-0.74, 12.77, 20.81], [-0.74, 14.93, 22.71], [0.73, 13.24, 24.61], [-2.21, 15.39, 26.52], [-0.74, 13.7, 28.45], [5.14, 8.64, 3.37], [3.68, 10.32, 5.26], [3.68, 8.15, 7.17], [2.21, 9.83, 9.07], [5.15, 7.67, 10.99], [3.69, 9.35, 12.92], [2.19, 11.12, 14.66], [5.12, 8.51, 16.99], [2.19, 10.62, 18.9], [3.66, 8.93, 20.8], [3.66, 11.08, 22.7], [5.13, 9.39, 24.61], [2.2, 11.54, 26.52], [3.67, 9.86, 28.45], [3.67, 12.48, 3.37], [2.21, 14.16, 5.26], [2.21, 12.0, 7.17], [0.74, 13.68, 9.07], [3.68, 11.51, 10.98], [2.21, 13.18, 12.89], [0.73, 14.95, 14.66], [3.66, 12.34, 16.97], [0.72, 14.46, 18.91], [2.19, 12.77, 20.79], [2.19, 14.93, 22.7], [3.66, 13.24, 24.61], [0.73, 15.39, 26.52], [2.2, 13.7, 28.45], [4.25, 1.34, 16.14]]}, "run_times": ["search for forms and paths on the learned potential PET-MAD (255 atoms): 16,141 s on 16 vCPUs (AMD EPYC).", "r²SCAN relaxations of forms, paths and saddles in the DFT code, 24 runs (255 atoms): 501 to 6,638 s each on 16 vCPUs (AMD EPYC, AMD EPYC 9755, Intel Xeon, Intel Xeon 6975P-C, Intel Xeon Platinum 8375C, Intel Xeon Platinum 8488C).", "r²SCAN relaxations of forms, paths and saddles in the DFT code, in which at least one calculation stopped for want of memory, 12 runs: 777 to 8,260 s each on 16 vCPUs (AMD EPYC, AMD EPYC 9755, Intel Xeon 6975P-C, Intel Xeon Platinum 8488C).", "r²SCAN relaxations of forms, paths and saddles in the DFT code, 12 runs (255 atoms): 798 to 7,396 s each on 32 vCPUs (AMD EPYC, AMD EPYC 9755, Intel Xeon, Intel Xeon Platinum 8488C).", "search for forms and paths on the learned potential PET-MAD, 11 runs (127 to 255 atoms): 3 to 1,907 s each on 8 vCPUs (AMD EPYC, Intel Xeon).", "r²SCAN single point, with a search for lower electronic states, in the DFT code, 21 runs (127 to 432 atoms): 46 to 244 s each on one H100.", "PBEsol stresses of the perfect crystal, for its lattice, in the DFT code (2 atoms): 7 s on 16 vCPUs (AMD EPYC).", "PBEsol single point, with a search for lower electronic states, in the DFT code, 9 runs (127 to 256 atoms): 30 to 60 s each on one H100.", "RPBE stresses of the perfect crystal, for its lattice, in the DFT code (2 atoms): 10 s on 16 vCPUs (AMD EPYC).", "RPBE single point, with a search for lower electronic states, in the DFT code, 9 runs (127 to 256 atoms): 24 to 62 s each on one H100.", "r²SCAN relaxations of forms, paths and saddles in the DFT code, 10 runs (127 atoms): 647 to 3,952 s each on 8 vCPUs (AMD EPYC, Intel Xeon).", "r²SCAN single point, with a search for lower electronic states, in the DFT code (128 atoms): 2,145 s on 16 vCPUs (Intel Xeon).", "PBEsol single point, with a search for lower electronic states, in the DFT code (128 atoms): 1,589 s on 16 vCPUs (Intel Xeon).", "RPBE single point, with a search for lower electronic states, in the DFT code (128 atoms): 1,427 s on 16 vCPUs (Intel Xeon).", "r²SCAN relaxation (127 atoms): 221 s on 8 vCPUs (AMD EPYC).", "r²SCAN relaxation (431 atoms): 41 s on one H100."]}